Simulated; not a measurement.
{"series": "Scattering at Al(111), with about 8 annealed adsorbed atoms on each nm²", "what_changes": "the element", "about": "These values are gathered from the members' own records, and the series may have further members that aren't given here. A pair of members is compared in the methods that have both. The methods disagree on it if two put it in opposite orders, each by more than any stated margin, and it's otherwise too close to tell if one is within that margin. Signs are counted likewise. A percentage is null where the mean size is within the margin. Agreement between methods doesn't show that they're right.", "quantities": [{"quantity": "drift_lost", "methods_and_checks": ["Plane-wave PAW DFT in the DFT code gave the probabilities with which the face reflects each Bloch state at the Fermi level of a half-infinite crystal into each other one. Boltzmann's equation then gave what that costs a current along the face, with the crystal's own band velocities and one mean free path for all states. Nothing is fitted. Structures were relaxed in r²SCAN (with rVV10 under a sheet), in cells about 1 nm wide, but for steps and ordered layers. A learned potential first relaxed any defects and roughness, and annealed or melted any cover that was laid at random, which may have ordered. All methods share those structures. Faces and their endings were chosen by their geometry, and not by their energies. drift_lost is 0 for a face that keeps every electron's velocity along it, and 1 for a diffuse one, and it passes 1 where electrons are turned back. One minus it is the specularity that gives a thick film the same resistivity under Fuchs' boundary condition on this crystal's own Fermi surface. That isn't the one that the free-electron formula would fit, nor the share that keeps its wavevector. The added resistivity times the thickness is for one such face on a film that is much thicker than the mean free path, and doesn't depend on that path. Both are means over the current's directions in the face, unless one is named. A point defect's cross-section is the rise in drift_lost over the flat bare face's, times the area for each defect. The atoms are frozen. Left out are roughness on scales beyond the cell, any conduction by surface states or by a covering layer itself, collisions while an electron lingers at the face, and a thin film's own quantised bands. This method missed its lab check. The main method differed from 14 measured rises in resistivity of thin single-crystal films, of 6 elemental metals, by a factor of 1.8 on average (all too low), with a guessed roughness or cover and the other face diffuse. In the one magnet it was over fourfold too low. It differed from 12 measured effects of covering or roughening a face by a factor of 2.0 on average, and on differences between one metal's covers did hardly better than predicting none. Nearly all of those measurements are from one laboratory. No compound has a firm check. Earlier calculations of scattering at faces missed too. For adsorbates in eight small cells, a cutoff of 570 eV, a thicker slab and a denser self-consistent mesh each moved drift_lost by at most 1.5%, four times the summed k-points by at most 3% (but one bare face's by 7%), and a deeper and finer relaxation by at most 6%. Cells 1.5 times as wide moved it by at most 3% for four rough faces and by +13% for an oxidised one, and raised four lone adsorbates' cross-sections by 0 to 23%. A smearing of 0.2 eV can itself change a face's reflections. Quantum wave packets, in tight-binding models fitted to DFT, were run on wide unrelaxed films 4 to 10 nm thick, with a lifetime of 15 fs. Their rise over the bulk's resistivity was the following multiple of this model's for the same finite film: 1.07 to 1.4 for rough Cu(111) and Cu(100), 1.4 to 1.6 for rough Rh(111), 1.6 to 2.4 for rough Mo(100), 0.8 to 0.9 for flat Cu(111), 1.2 to 1.3 for flat Rh(111), and 1.6 to 1.9 for flat Mo(100). On flat Cu(100) they gave a rise of 2 to 4%, where this model gives under 0.5%."], "members": [{"member": "flat and bare", "r²SCAN": 0.476, "PBEsol": 0.49, "LAK": 0.478}, {"member": "about 8 C atoms on each nm², laid at random and annealed", "r²SCAN": 0.915, "PBEsol": 0.924, "LAK": 0.915}, {"member": "about 8 F atoms on each nm², laid at random and annealed", "r²SCAN": 0.853, "PBEsol": 0.832, "LAK": 0.867}, {"member": "about 8 H atoms on each nm², laid at random and annealed", "note": "Its two samples' drift_lost differs by 0.06.", "r²SCAN": 0.786, "PBEsol": 0.791, "LAK": 0.789}, {"member": "about 8 N atoms on each nm², laid at random and annealed", "r²SCAN": 0.847, "PBEsol": 0.848, "LAK": 0.85}, {"member": "about 8 O atoms on each nm², laid at random and annealed", "note": "Its two samples' drift_lost differs by 0.09.", "r²SCAN": 0.913, "PBEsol": 0.911, "LAK": 0.918}], "agreement": {"margin": 0.02, "all methods": {"on_each_member's_sign": {"agree": 6, "disagree": 0}, "on_each_pair's_order": {"agree": 13, "disagree": 0, "too_close_to_tell": 2}}, "PBEsol against r²SCAN": {"on_each_member's_sign": {"agree": 6, "disagree": 0}, "on_each_pair's_order": {"agree": 13, "disagree": 0, "too_close_to_tell": 2}, "mean_difference": 0.001, "mean_absolute_difference_as_percent_of_the_mean_size": 1.1, "mean_absolute_difference_in_changes_between_members_as_percent_of_their_mean_size": 8.2}, "LAK against r²SCAN": {"on_each_member's_sign": {"agree": 6, "disagree": 0}, "on_each_pair's_order": {"agree": 13, "disagree": 0, "too_close_to_tell": 2}, "mean_difference": 0.0045, "mean_absolute_difference_as_percent_of_the_mean_size": 0.6, "mean_absolute_difference_in_changes_between_members_as_percent_of_their_mean_size": 3.1}}}]}